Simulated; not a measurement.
{"series": "XPS lines: A vacancy of O, in a stack of amorphous ZrO₂ between TiN(001) electrodes with 5.2 more O per nm², by its depth", "what_changes": "its depth. The atom with the hole differs too, as each member says", "about": "These values are gathered from the members' own records, and the series may have further members that aren't given here. A pair of members is compared in the methods that have both. The methods disagree on it if two put it in opposite orders, each by more than any stated margin, and it's otherwise too close to tell if one is within that margin. Signs are counted likewise. A percentage is null where the mean size is within the margin. Agreement between methods doesn't show that they're right.", "quantities": [{"quantity": "the change that the defect makes in an atom's O 1s binding energy, in eV", "methods_and_checks": ["XPS binding energies by ΔSCF in VASP 6.6.1, with plane waves to 420 eV and PAW potentials, in the meta-GGA r²SCAN, the meta-GGA LAK and the GGA PBEsol, each self-consistent. A binding energy is the total energy with one core electron taken from one atom, less the ground state's, with the atoms held. The valence electrons relax about the hole. The hole is spherical and has no spin, and the other core electrons are frozen, so there are no multiplets, spin–orbit splittings, satellites or widths. The structures were relaxed beforehand in our DFT code's r²SCAN. The runs have the one k-point (¼, ¼, 0), 0.2 eV of Gaussian smearing and no spin. The electron goes to the Fermi level, so the cell stays neutral. The hole's periodic images are removed by this study's own model of a Gaussian charge between grounded plates, with the oxide's calculated optical permittivity. The metal's electrons screen the hole, partly on its own atom, whose gain is counted in the bands within about 1 eV of the Fermi level. Holes are made only in the metal and within about 5.5 Å of it, since in so small a cell a further one and its images can pull the oxide's conduction band down to the Fermi level. The defect has the lowest form that a search found near its site, from starts that were built by rule or proposed by learned potentials. It's named as it was built, and its bonds show what it became. Only a few of the added and near atoms have a hole. Most near ones were picked for a bond to an added atom or for the largest change of their potential in our DFT code, so they aren't typical. The Fermi level sets its charge. Its own images are removed by that model too, with the static permittivity and a charge that is fitted to the far atoms' levels. Each binding energy is calculated as a difference from the same line in a gas, and put on an absolute scale by the measured O 1s at 539.9 eV in H₂O (as given in Huang, J. Chem. Theory Comput., 20, 7990, 2024). A shift uses no measured value. Against measurements, this study's HSE06 values (r²SCAN's at metals) were off on average by 0.32 eV (28.4%) in 55 shifts of atoms at interfaces or defects (with the right sign in 50 of the 51 of 0.3 eV or more), 0.33 eV (12.1%) in 16 shifts between layers (with the right sign in 16 of the 16 of 0.3 eV or more) and 0.42 eV (42% of a typical shift of 1 eV) in 38 lines counted from another element's or from a metal's Fermi level. Our marks are 25% with nine right signs in ten for each of the first two groups, and 0.5 eV for the third. By those, the first misses. Without GeO₂'s values, whose miss led us to change Ge's PAW file, the first group was 0.29 eV (26.6%) off, and the first misses. 49 more measured values have no calculated one. A measured peak's assignment to a bonding is itself often inferred, and some were measured on another shell, as Ga's and Ge's 3d. Of the shifts in the first two groups, O's 12 were 0.50 eV (32.1%) off. As a test of the frozen core, HSE06's shifts between gas molecules were set against all-electron ΔSCF in PySCF: O 1s was, on average over 15 shifts, 0.02 eV (1%) off. Each value is one atom's, in one small model, and atoms of one bonding differ by a few tenths of an eV in a glass. The core is frozen but for the hole."], "members": [{"member": "a vacancy of O (built at O202), 1.9 Å into the amorphous ZrO₂ from the electrode's outer plane at interface 1: O176, 2.4 Å from the defect's centre, with bonds to three Zr", "r²SCAN": 0.16, "LAK": 0.14, "PBEsol": 0.13}, {"member": "a vacancy of O (built at O176), 4.1 Å into the amorphous ZrO₂ from the electrode's outer plane at interface 1: O223, 1.4 Å from the defect's centre, with bonds to two Zr", "note": "With the defect, O223 lies 1.3 Å from its own site in the clean stack; 11 bonds beyond the defect's own atoms have formed or broken, so the changes include a rearrangement of the stack. ", "r²SCAN": 0.42, "LAK": 0.48, "PBEsol": 0.34}, {"member": "a vacancy of O (built at O176), 4.1 Å into the amorphous ZrO₂ from the electrode's outer plane at interface 1: O283, 1.9 Å from the defect's centre, with bonds to three Zr", "note": "With the defect, O223 lies 1.3 Å from its own site in the clean stack; 11 bonds beyond the defect's own atoms have formed or broken, so the changes include a rearrangement of the stack. ", "r²SCAN": 0.41, "LAK": 0.41, "PBEsol": 0.37}, {"member": "a vacancy of O (built at O246), 3.9 Å into the amorphous ZrO₂ from the electrode's outer plane at interface 2: O271, 0.6 Å from the defect's centre, with bonds to three Zr", "note": "With the defect, the defect has rebonded, and left the site at which it was built; O271 lies 1.9 Å from its own site in the clean stack; O271 has moved onto the site of O246; 6 bonds beyond the defect's own atoms have formed or broken, so the changes include a rearrangement of the stack.", "r²SCAN": 0.37, "LAK": 0.42, "PBEsol": 0.28}, {"member": "a vacancy of O (built at O298), 2.0 Å into the amorphous ZrO₂ from the electrode's outer plane at interface 2: O276, 0.4 Å from the defect's centre, with bonds to two Zr and one Ti", "note": "With the defect, the defect has rebonded, and left the site at which it was built; O276 lies 2.1 Å from its own site in the clean stack; O276 has moved onto the site of O298; 13 bonds beyond the defect's own atoms have formed or broken, so the changes include a rearrangement of the stack.", "r²SCAN": 0.79, "LAK": 0.85, "PBEsol": 0.69}], "agreement": {"margin": 0.1, "all methods": {"on_each_member's_sign": {"agree": 5, "disagree": 0}, "on_each_pair's_order": {"agree": 7, "disagree": 0, "too_close_to_tell": 3}}, "LAK against r²SCAN": {"on_each_member's_sign": {"agree": 5, "disagree": 0}, "on_each_pair's_order": {"agree": 7, "disagree": 0, "too_close_to_tell": 3}, "mean_difference": 0.03, "mean_absolute_difference_as_percent_of_the_mean_size": 8.8, "mean_absolute_difference_in_changes_between_members_as_percent_of_their_mean_size": 16.8}, "PBEsol against r²SCAN": {"on_each_member's_sign": {"agree": 5, "disagree": 0}, "on_each_pair's_order": {"agree": 7, "disagree": 0, "too_close_to_tell": 3}, "mean_difference": -0.068, "mean_absolute_difference_as_percent_of_the_mean_size": 15.8, "mean_absolute_difference_in_changes_between_members_as_percent_of_their_mean_size": 14.5}}}, {"quantity": "the change that the defect makes in an atom's Ti 2p binding energy, in eV", "methods_and_checks": ["XPS binding energies by ΔSCF in VASP 6.6.1, with plane waves to 420 eV and PAW potentials, in the meta-GGA r²SCAN, the meta-GGA LAK and the GGA PBEsol, each self-consistent. A binding energy is the total energy with one core electron taken from one atom, less the ground state's, with the atoms held. The valence electrons relax about the hole. The hole is spherical and has no spin, and the other core electrons are frozen, so there are no multiplets, spin–orbit splittings, satellites or widths. The structures were relaxed beforehand in our DFT code's r²SCAN. The runs have the one k-point (¼, ¼, 0), 0.2 eV of Gaussian smearing and no spin. The electron goes to the Fermi level, so the cell stays neutral. The hole's periodic images are removed by this study's own model of a Gaussian charge between grounded plates, with the oxide's calculated optical permittivity. The metal's electrons screen the hole, partly on its own atom, whose gain is counted in the bands within about 1 eV of the Fermi level. Holes are made only in the metal and within about 5.5 Å of it, since in so small a cell a further one and its images can pull the oxide's conduction band down to the Fermi level. The defect has the lowest form that a search found near its site, from starts that were built by rule or proposed by learned potentials. It's named as it was built, and its bonds show what it became. Only a few of the added and near atoms have a hole. Most near ones were picked for a bond to an added atom or for the largest change of their potential in our DFT code, so they aren't typical. The Fermi level sets its charge. Its own images are removed by that model too, with the static permittivity and a charge that is fitted to the far atoms' levels. Each binding energy is calculated as a difference from the same line in a gas, and put on an absolute scale by the measured Ti 2p₃/₂ at 465.4 eV in TiCl₄ (as given in Kahk, Faraday Discuss., 236, 364, 2022). A shift uses no measured value. Against measurements, this study's HSE06 values (r²SCAN's at metals) were off on average by 0.32 eV (28.4%) in 55 shifts of atoms at interfaces or defects (with the right sign in 50 of the 51 of 0.3 eV or more), 0.33 eV (12.1%) in 16 shifts between layers (with the right sign in 16 of the 16 of 0.3 eV or more) and 0.42 eV (42% of a typical shift of 1 eV) in 38 lines counted from another element's or from a metal's Fermi level. Our marks are 25% with nine right signs in ten for each of the first two groups, and 0.5 eV for the third. By those, the first misses. Without GeO₂'s values, whose miss led us to change Ge's PAW file, the first group was 0.29 eV (26.6%) off, and the first misses. 49 more measured values have no calculated one. A measured peak's assignment to a bonding is itself often inferred, and some were measured on another shell, as Ga's and Ge's 3d. As a test of the frozen core, HSE06's shifts between gas molecules were set against all-electron ΔSCF in PySCF: Ti 2p was, in one shift, 0.29 eV (7%) too large. Each value is one atom's, in one small model, and atoms of one bonding differ by a few tenths of an eV in a glass. The core is frozen but for the hole."], "members": [{"member": "a vacancy of O (built at O202), 1.9 Å into the amorphous ZrO₂ from the electrode's outer plane at interface 1: Ti125, 2.2 Å from the defect's centre, with bonds to five N", "r²SCAN": -0.68, "LAK": -0.71, "PBEsol": -0.62}, {"member": "a vacancy of O (built at O298), 2.0 Å into the amorphous ZrO₂ from the electrode's outer plane at interface 2: Ti21, 2.0 Å from the defect's centre, with bonds to five N and one O", "note": "With the defect, the defect has rebonded, and left the site at which it was built; O276 lies 2.1 Å from its own site in the clean stack; O276 has moved onto the site of O298; 13 bonds beyond the defect's own atoms have formed or broken, so the changes include a rearrangement of the stack.", "r²SCAN": -0.14, "LAK": -0.13, "PBEsol": -0.13}], "agreement": {"margin": 0.1, "all methods": {"on_each_member's_sign": {"agree": 2, "disagree": 0}, "on_each_pair's_order": {"agree": 1, "disagree": 0}}, "LAK against r²SCAN": {"on_each_member's_sign": {"agree": 2, "disagree": 0}, "on_each_pair's_order": {"agree": 1, "disagree": 0}, "mean_difference": -0.01, "mean_absolute_difference_as_percent_of_the_mean_size": 4.9, "mean_absolute_difference_in_changes_between_members_as_percent_of_their_mean_size": 7.4}, "PBEsol against r²SCAN": {"on_each_member's_sign": {"agree": 2, "disagree": 0}, "on_each_pair's_order": {"agree": 1, "disagree": 0}, "mean_difference": 0.035, "mean_absolute_difference_as_percent_of_the_mean_size": 8.5, "mean_absolute_difference_in_changes_between_members_as_percent_of_their_mean_size": 9.3}}}, {"quantity": "the change that the defect makes in an atom's Zr 3d binding energy, in eV", "methods_and_checks": ["XPS binding energies by ΔSCF in VASP 6.6.1, with plane waves to 420 eV and PAW potentials, in the meta-GGA r²SCAN, the meta-GGA LAK and the GGA PBEsol, each self-consistent. A binding energy is the total energy with one core electron taken from one atom, less the ground state's, with the atoms held. The valence electrons relax about the hole. The hole is spherical and has no spin, and the other core electrons are frozen, so there are no multiplets, spin–orbit splittings, satellites or widths. The structures were relaxed beforehand in our DFT code's r²SCAN. The runs have the one k-point (¼, ¼, 0), 0.2 eV of Gaussian smearing and no spin. The electron goes to the Fermi level, so the cell stays neutral. The hole's periodic images are removed by this study's own model of a Gaussian charge between grounded plates, with the oxide's calculated optical permittivity. The metal's electrons screen the hole, partly on its own atom, whose gain is counted in the bands within about 1 eV of the Fermi level. Holes are made only in the metal and within about 5.5 Å of it, since in so small a cell a further one and its images can pull the oxide's conduction band down to the Fermi level. The defect has the lowest form that a search found near its site, from starts that were built by rule or proposed by learned potentials. It's named as it was built, and its bonds show what it became. Only a few of the added and near atoms have a hole. Most near ones were picked for a bond to an added atom or for the largest change of their potential in our DFT code, so they aren't typical. The Fermi level sets its charge. Its own images are removed by that model too, with the static permittivity and a charge that is fitted to the far atoms' levels. Each binding energy is calculated as a difference from the same line in a gas. A shift uses no measured value. Against measurements, this study's HSE06 values (r²SCAN's at metals) were off on average by 0.32 eV (28.4%) in 55 shifts of atoms at interfaces or defects (with the right sign in 50 of the 51 of 0.3 eV or more), 0.33 eV (12.1%) in 16 shifts between layers (with the right sign in 16 of the 16 of 0.3 eV or more) and 0.42 eV (42% of a typical shift of 1 eV) in 38 lines counted from another element's or from a metal's Fermi level. Our marks are 25% with nine right signs in ten for each of the first two groups, and 0.5 eV for the third. By those, the first misses. Without GeO₂'s values, whose miss led us to change Ge's PAW file, the first group was 0.29 eV (26.6%) off, and the first misses. 49 more measured values have no calculated one. A measured peak's assignment to a bonding is itself often inferred, and some were measured on another shell, as Ga's and Ge's 3d. As a test of the frozen core, HSE06's shifts between gas molecules were set against all-electron ΔSCF in PySCF: Zr 3d was, in one shift, 0.09 eV (4%) too large. Each value is one atom's, in one small model, and atoms of one bonding differ by a few tenths of an eV in a glass. The core is frozen but for the hole."], "members": [{"member": "a vacancy of O (built at O202), 1.9 Å into the amorphous ZrO₂ from the electrode's outer plane at interface 1: Zr258, 2.4 Å from the defect's centre, with bonds to five O and one N", "note": "In r²SCAN, LAK and PBEsol the hole on Zr258 with the defect takes much of an electron from the metal, so its line is a well-screened state's, up to about 1 eV under the poorly screened one. In LAK the hole on Zr258 in the clean stack takes much of an electron from the metal, so its line is a well-screened state's, up to about 1 eV under the poorly screened one.", "r²SCAN": -0.46, "LAK": -0.56, "PBEsol": -0.36}, {"member": "a vacancy of O (built at O298), 2.0 Å into the amorphous ZrO₂ from the electrode's outer plane at interface 2: Zr147, 1.9 Å from the defect's centre, with bonds to six O and one N", "note": "With the defect, the defect has rebonded, and left the site at which it was built; O276 lies 2.1 Å from its own site in the clean stack; O276 has moved onto the site of O298; 13 bonds beyond the defect's own atoms have formed or broken, so the changes include a rearrangement of the stack. In r²SCAN, LAK and PBEsol the hole on Zr147 with the defect takes much of an electron from the metal, so its line is a well-screened state's, up to about 1 eV under the poorly screened one. In r²SCAN and LAK the hole on Zr147 in the clean stack takes much of an electron from the metal, so its line is a well-screened state's, up to about 1 eV under the poorly screened one.", "r²SCAN": 0.07, "LAK": 0.05, "PBEsol": 0.08}], "agreement": {"margin": 0.1, "all methods": {"on_each_member's_sign": {"agree": 1, "disagree": 0, "too_close_to_tell": 1}, "on_each_pair's_order": {"agree": 1, "disagree": 0}}, "LAK against r²SCAN": {"on_each_member's_sign": {"agree": 1, "disagree": 0, "too_close_to_tell": 1}, "on_each_pair's_order": {"agree": 1, "disagree": 0}, "mean_difference": -0.06, "mean_absolute_difference_as_percent_of_the_mean_size": 22.6, "mean_absolute_difference_in_changes_between_members_as_percent_of_their_mean_size": 15.1}, "PBEsol against r²SCAN": {"on_each_member's_sign": {"agree": 1, "disagree": 0, "too_close_to_tell": 1}, "on_each_pair's_order": {"agree": 1, "disagree": 0}, "mean_difference": 0.055, "mean_absolute_difference_as_percent_of_the_mean_size": 20.8, "mean_absolute_difference_in_changes_between_members_as_percent_of_their_mean_size": 17.0}}}]}